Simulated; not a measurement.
{"formula": "Zr2Bi", "space_group": "Cmcm", "property": "electric field gradients and quadrupole couplings", "method": {"name": "r²SCAN", "program": "dft", "known_error": "In our tests on 74 crystals, none a known magnet or with a U, 83 quadrupole couplings lay typically 10% from the measured ones, but small ones can be far off, and in four salts with nearly degenerate d orbitals Fe's Mössbauer splittings were mostly 1.6 to 3 times too large."}, "notes": ["The gradients are for atoms at rest. Vzz is the tensor's principal value of largest size. A coupling is the size of eQVzz/h, for the isotope's tabulated quadrupole moment Q (Stone, IAEA, INDC(NDS)-0833, 2021, and for Bi arXiv:2503.19488). A site's number counts its element's sites in the structure's order. The gradients are calculated with harder PAW data than usual, which can change the gradients at elements other than Bi by about a tenth.", "Spin–orbit coupling is left out, which can move the gradients at and beside Bi. In our tests it moved some heavy elements' by next to nothing, and Bi's in Bi₂Se₃ by over half.", "The gradients are those of the magnetic state, whose order, uneven filling of the orbitals or slight distortion can give a site a gradient or an asymmetry that the structure's symmetry forbids. Where it makes a site's atoms differ, the largest is given. An NQR line leaves out the hyperfine field of that order, which would split it."], "caution": "Some of these results are doubtful; see the notes after them.", "structure": {"cell": {"a": 3.889, "b": 14.645, "c": 4.918}, "sites": [["Zr", "4c", 0, 0.0712, 0.25], ["Zr", "4c", 0, 0.7417, 0.25], ["Bi", "4c", 0, 0.4023, 0.25]], "relaxed_in": "r²SCAN", "starting_structure": "a calculated one from the Open Quantum Materials Database"}, "values": {"sites": {"Zr1": {"Vzz_1e21_V_per_m2": -5.86, "asymmetry": 0.94, "isotope": "91Zr", "quadrupole_coupling_size_MHz": 25.0, "highest_NQR_line_MHz": 6.67}, "Zr2": {"Vzz_1e21_V_per_m2": 4.54, "asymmetry": 0.57, "isotope": "91Zr", "quadrupole_coupling_size_MHz": 19.3, "highest_NQR_line_MHz": 5.48}, "Bi": {"Vzz_1e21_V_per_m2": 14.7, "asymmetry": 0.55, "Vzz_axis": "along c", "isotope": "209Bi", "quadrupole_coupling_size_MHz": 150, "highest_NQR_line_MHz": 24.4}}}, "ground_state": {"method": "r²SCAN", "program": "dft", "energy_above_hull_meV_per_atom": 53, "magnetic_order": "ferromagnetic", "kind_of_order_is_decided_in_this_method": false}, "notes_on_the_results": {"notes": ["By Löwdin's projections, Bi's p orbital along the axis of Vzz holds 1.20 electrons, and the two across it 1.22 each on average. These counts move charge from anions to cations, so they compare only between sites with like neighbours, and to about 0.03 electron. In our tests an imbalance of under 0.2 electron followed the gradient poorly.", "At Zr1 and Zr2, a coarser mesh of k-points may change the gradient by up to a quarter, or by 0.04 × 10²¹ V/m² where it is small.", "Where the asymmetry is near 1, Vzz's sign and axis say little.", "The remaining notes are on the crystal's structure and ground state.", "The crystal lies 53 meV per atom above another structure of this formula, one built by analogy with a form of Zr₂Sb, in space group I4/mmm.", "The magnetic order is undecided, since the lowest states are too close to rank with confidence. DFT often gives a metal weak moments that the real one lacks, so this one's may not be real."]}, "run_times": {"this_property": ["r²SCAN single point with electric field gradients, 2 runs (6 atoms, spin-polarised, 800 eV cutoff): 2.9 min (1,512 k-points) and 3.2 min (2,940 k-points) on 16 vCPUs (Intel Xeon).", "r²SCAN single point (6 atoms, 640 k-points, spin-polarised): 86 s on 4 vCPUs (Intel Xeon).", "Together these used 1.7 vCPU-hours."]}}